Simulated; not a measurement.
{"formula": "CaLa4Ir", "space_group": "P2_1/m", "property": "Mössbauer parameters", "of": {"nucleus": "193Ir"}, "method": {"name": "r²SCAN", "program": "our DFT code", "known_error": "In our tests its isomer shifts missed 7 measured ones by 0.12 mm/s on average, of a range of 2.5, but none was in an alloy."}, "notes": ["The parameters are for atoms at rest. They are calculated with harder PAW data than usual. Velocities are for the γ ray of 73 keV. The splitting has the sign of eQVzz, for the ground level's tabulated quadrupole moment Q of +751 mb (Stone, IAEA, INDC(NDS)-0833, 2021).", "The hyperfine field rests on the calculated magnetic order, leaves out its orbital and dipolar parts, which can be as large, and isn't given as a value. It has hardly been tested at this nucleus, and may be several times off.", "The isomer shift is against Ir metal, from the density at the nucleus by a straight line that is fitted to the measured shifts of 7 sites. So few sites make the known error itself unsure, and five of them are complex ions, which we calculated in salts of our own choice. We have compared this nucleus's splitting with measurement in only one oxide, where they agreed.", "Spin–orbit coupling is left out, which can move the gradients at and beside Ir. In our tests it moved some heavy elements' by next to nothing, and Bi's in Bi₂Se₃ by over half.", "The gradients are those of the magnetic state, whose order, uneven filling of the orbitals or slight distortion can give a site a gradient or an asymmetry that the structure's symmetry forbids.", "In our repeats, our DFT code's and VASP's largest splittings of this nucleus differed by over a quarter in 8 of 34 crystals.", "The remaining notes are on the crystal's structure and ground state.", "r²SCAN can give a metal moments that are too large, or that the real one lacks, and can choose the wrong order."], "caution": "The crystal's structure or ground state is in some doubt; see the notes after the results.", "values": {"sites": {"Ir": {"isomer_shift_mm_per_s": 3.0, "contact_hyperfine_field_T": null}}}, "structure": {"cell": {"a": 6.351, "b": 7.438, "c": 9.512, "beta": 102.42}, "sites": [["Ca", "2e", 0.2161, 0.25, 0.4389], ["La", "2e", 0.1189, 0.25, 0.0522], ["La", "2e", 0.7912, 0.25, 0.6865], ["La", "4f", 0.36, 0.5113, 0.8013], ["Ir", "2e", 0.6603, 0.25, 0.9584]], "relaxed_in": "r²SCAN", "starting_structure": "a calculated one from the Alexandria database"}, "ground_state": {"method": "r²SCAN", "program": "our DFT code", "energy_above_hull_meV_per_atom": 68, "magnetic_order": "ferromagnetic", "kind_of_order_is_decided_in_this_method": false}, "notes_on_the_results": {"notes": ["At Ir, a coarser mesh of k-points changes the quadrupole splitting by 0.20 mm/s.", "At Ir the calculation gives a contact hyperfine field of −7.6 T, counted as positive along the crystal's net spin moment.", "By Löwdin's projections, Ir's d orbitals hold 8.01 electrons, and dxy + dx²−y² − (dxz + dyz)/2 − dz² is +0.01, with z along the axis of Vzz. These counts move charge from anions to cations, so they compare only between sites with like neighbours, and to about 0.03 electron. A positive imbalance makes Vzz more positive, but uneven p orbitals, which aren't counted, often outweigh it.", "The remaining notes are on the crystal's structure and ground state.", "The magnetic order is undecided, since a rougher run with opposed spins, which are slight within the atomic spheres, ended near or below parallel spins and wasn't followed up."]}, "run_times": {"this_property": ["Our DFT code, r²SCAN single point with electric field gradients (12 atoms, 420 k-points, spin-polarised, 800 eV cutoff): 35 min on 32 vCPUs (AMD EPYC).", "Our DFT code, r²SCAN single point with electric field gradients (12 atoms, 216 k-points, spin-polarised, 800 eV cutoff): 15 min on 16 vCPUs (AMD EPYC).", "Our DFT code, r²SCAN single point, 2 runs (12 atoms, 216 k-points, spin-polarised): 10 to 20 min each on 16 vCPUs (Intel Xeon).", "Together these used 31 vCPU-hours."]}}